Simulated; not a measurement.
{"formula": "KAuH2F8", "space_group": "C2/m", "property": "refractive index and optical absorption", "method": {"name": "r²SCAN by independent particles, moved to HSE06's gap, without excitons, local fields, phonons or spin–orbit coupling", "program": "dft", "known_error": "In our tests on 54 crystals with direct gaps over 1.2 eV, it missed the refractive index measured below the gap by 3% on average, while Abbe numbers were about a quarter too high, and absorption near the edge was often only half the measured."}, "notes": ["If p, d or f levels of Au form a band edge, spin–orbit coupling mixes them, which can brighten a weak or forbidden transition, though not one that parity forbids, and can shrink the spread between polarisations.", "If this gap lies between the filled and the empty d levels of Au, excitations within that shell can absorb light far below it.", "The onsets share the error of HSE06's gap. In our one test on a compound with trivalent Cu, Ag or Au, the mixed-valent AgO, HSE06's gap was a few tenths of an eV narrower than the measured one, though it often overstates other metals' gaps between d levels.", "Coordinates of k are in the reciprocal axes of the conventional cell.", "The remaining notes are on the crystal's structure and ground state.", "In our tests on compounds of Rh, Ir, Pd, Pt or Au with oxygen or a halogen, the gap in r²SCAN was typically 30 to 50% narrower than HSE06's, which may itself be too wide."], "structure": {"cell": {"a": 8.441, "b": 5.465, "c": 7.607, "beta": 99.64}, "sites": [["K", "2a", 0, 0, 0], ["Au", "2c", 0, 0, 0.5], ["H", "4i", 0.3014, 0, 0.7703], ["F", "4i", 0.2297, 0, 0.5498], ["F", "4i", 0.3127, 0, 0.8963], ["F", "8j", 0.002, 0.2383, 0.684]], "relaxed_in": "r²SCAN", "starting_structure": "a calculated one from the Alexandria database"}, "values": {"refractive_index_at_long_wavelengths": 1.56, "electronic_permittivity": 2.44, "refractive_index_at_589_nm": 1.59, "refractive_index_at_589_nm_by_polarisation": {"along b": 1.56, "at 12° from a": 1.58, "at 22° from c": 1.63}, "birefringence_at_long_wavelengths": 0.059, "birefringence_at_589_nm": 0.062, "abbe_number": 28, "onset_of_direct_absorption_at_1_per_μm_eV": 4.67, "onset_above_band_gap_eV": 0.3, "onset_of_direct_absorption_at_10_per_μm_eV": 4.83, "direct_absorption_at_589_nm_per_μm": 0, "efficiency_of_an_ideal_solar_cell_0.5_μm_thick_by_direct_absorption_percent": 0.0}, "ground_state": {"method": "r²SCAN", "program": "dft", "energy_above_hull_meV_per_atom": 29, "magnetic_order": "none"}, "notes_on_the_results": {"notes": ["Every transition is moved up by 1.64 eV, which makes the least direct gap 4.38 eV, as in HSE06. That is also its band gap.", "The transition across r²SCAN's least direct gap, at the zone-boundary point k = (1, 0, 0), is forbidden or nearly so: its Kane energy 2|p|²/m is under 0.01 eV. The first transition at that point whose mean Kane energy is 1 eV or more lies 2.84 eV higher.", "Some polarisation reaches 1 per μm at 4.56 eV, and at 4.89 eV all of them do, a spread of 0.33 eV. The first polarisation lies nearly perpendicular to the bc plane and the last at 4° from c, 89° apart.", "Up to 11 eV, the mean ε₂, smoothed by 0.1 eV, has peaks of 0.51 at 4.9 eV, 2.6 at 6.0 eV and 11 at 7.6 eV.", "In hindsight, the test on AgO probably shows no error of HSE06's.", "The remaining notes are on the crystal's structure and ground state.", "The crystal's relaxation began in space group P-1 with 12 atoms in the primitive cell, and ended within 0.03 Å of the higher symmetry of space group C2/m."]}, "run_times": {"this_property": ["HSE06 single point with band energies (12 atoms, 60 k-points, bands at 8 k-points): 20 s on 16 vCPUs (Intel Xeon).", "r²SCAN single point with independent-particle optics (12 atoms, 100 k-points, 50-point k-mesh for the optics, 81 bands, k·p interpolation between the k-points): 49 s on 4 vCPUs (Intel Xeon).", "r²SCAN single point with independent-particle optics (12 atoms, 100 k-points, 1 k-point for the optics, 20 empty bands): 24 s on 4 vCPUs (Intel Xeon).", "Together these used 10 vCPU-minutes."]}}